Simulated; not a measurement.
{"formula": "Ba2YSbO6", "space_group": "Fm-3m", "property": "effective masses", "method": {"name": "r²SCAN without spin–orbit coupling or phonons, as the bare bands' conductivity masses, averaged over each edge's carriers at 300 K", "program": "The DFT code and BoltzTraP2 26.3.1", "known_error": "In our tests against HSE06 with spin–orbit coupling, r²SCAN's mean masses were 8% off for the electrons of 12 semiconductors and 13% off for the holes of nine, which were mostly too light."}, "notes": ["The distance to the next band is the least at one k-point, among the states within 0.1 eV of the edge.", "The remaining notes are on the crystal's structure and ground state.", "The gap in r²SCAN is typically 20 to 30% too narrow, by our tests."], "structure": {"cell": {"a": 8.434}, "sites": [["Ba", "8c", 0.25, 0.25, 0.25], ["Y", "4a", 0, 0, 0], ["Sb", "4b", 0.5, 0.5, 0.5], ["O", "24e", 0.2639, 0, 0]], "relaxed_in": "r²SCAN", "starting_structure": "a calculated one from the Materials Project"}, "values": {"electron_mass_mₑ": 0.44, "electron_density_of_states_mass_mₑ": 0.43, "effective_density_of_conduction_states_at_300_K_per_cm3": 7.2e+18, "conduction_bottom_at": "Γ", "distance_to_the_next_conduction_band_eV": 0.48, "hole_mass_mₑ": 2.2, "hole_density_of_states_mass_mₑ": 7.2, "effective_density_of_valence_states_at_300_K_per_cm3": 4.8e+20, "valence_top_at": "Γ", "distance_to_the_next_valence_band_eV": 0.0}, "ground_state": {"method": "r²SCAN", "program": "dft", "energy_above_hull_meV_per_atom": 0, "magnetic_order": "none"}, "notes_on_the_results": {"notes": ["Three bands meet at the valence top, to within 5 meV.", "The remaining notes are on the crystal's structure and ground state.", "The crystal's relaxation began in space group Pn-3 with 40 atoms in the primitive cell, and ended within 0.03 Å of the higher symmetry of space group Fm-3m."]}, "run_times": {"this_property": ["r²SCAN single point with band energies, 3 runs (10 atoms, 4×4×4 k-mesh): from 8 s (bands at 10 k-points) to 18 s (bands at 108 k-points) on 4 vCPUs (Intel Xeon), summing to 35 s.", "r²SCAN single point with band energies, 3 runs (10 atoms, 4×4×4 k-mesh): from 7 s (bands at 320 k-points) to 8 s (bands at 165 k-points) on 16 vCPUs (Intel Xeon), summing to 22 s.", "BoltzTraP2, band interpolation and Boltzmann transport (10 atoms, 4 bands, 279 irreducible k-points): 9 s on 4 vCPUs (AMD EPYC).", "Together these used 8.8 vCPU-minutes."]}}